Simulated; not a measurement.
{"formula": "AgBi2Se3Cl", "space_group": "P2_1/m", "property": "Bader charges", "method": {"name": "r²SCAN+rVV10, with Bader's analysis of the density", "program": "our DFT code", "known_error": "In our tests on over 100 crystals, our DFT code's and VASP's mean charges of an element differed by 0.01 e in the median, and by about 0.3 e at most, in perchlorates, where our DFT code's match a calculation with all the electrons."}, "notes": ["Sites are numbered by element in the order of the structure's list, and are given only where an element's atoms differ by 0.05 e or more.", "A Bader charge is not an oxidation state: in a salt it's usually smaller, and in an alloy it also counts how the atoms share the space.", "Our own script averages the atoms' charges, and gives any maximum of the density on a bond between two like atoms of a non-metal or metalloid to those atoms.", "The values leave out spin–orbit coupling.", "The remaining notes are on the crystal's structure and ground state.", "r²SCAN+rVV10 puts Cu's and Ag's filled d levels too high, so such a compound's gap is typically 0.6 to 1.1 eV too narrow, and can close.", "With spin–orbit coupling a gap in r²SCAN+rVV10 is usually too narrow, so it needn't be nearer the real one than the gap without."], "values": {"mean_charges_e": {"Ag": 0.4, "Bi": 1.21, "Se": -0.71, "Cl": -0.71}, "charges_of_unlike_sites_e": {"Bi1": 1.27, "Bi2": 1.16}, "mean_basin_volumes_Å3": {"Ag": 18.5, "Bi": 24.0, "Se": 27.8, "Cl": 28.2}}, "structure": {"cell": {"a": 8.025, "b": 4.105, "c": 11.145, "beta": 104.13}, "sites": [["Ag", "2e", 0.0488, 0.25, 0.4136], ["Bi", "2e", 0.1912, 0.25, 0.9329], ["Bi", "2e", 0.5334, 0.25, 0.3425], ["Se", "2e", 0.0458, 0.25, 0.151], ["Se", "2e", 0.2024, 0.25, 0.6649], ["Se", "2e", 0.69, 0.25, 0.5884], ["Cl", "2e", 0.5948, 0.25, 0.9021]], "relaxed_in": "r²SCAN+rVV10", "starting_structure": "a measured one from the Crystallography Open Database"}, "ground_state": {"method": "r²SCAN+rVV10", "program": "our DFT code", "energy_above_hull_meV_per_atom": 0, "magnetic_order": "none"}, "run_times": {"this_property": ["Our DFT code, r²SCAN+rVV10 single point with Bader charges (14 atoms, 120 k-points): 23 s on 16 vCPUs (AMD EPYC)."]}}